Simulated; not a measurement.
{"formula": "C13H14O3S", "space_group": "P-1", "property": "Bader charges", "method": {"name": "r²SCAN+rVV10, with Bader's analysis of the density", "program": "our DFT code", "known_error": "In our tests on over 100 crystals, our DFT code's and VASP's mean charges of an element differed by 0.01 e in the median, and by about 0.3 e at most, in perchlorates, where our DFT code's match a calculation with all the electrons."}, "notes": ["Sites are numbered by element in the order of the structure's list, and are given only where an element's atoms differ by 0.05 e or more.", "A Bader charge is not an oxidation state: in a salt it's usually smaller, and in an alloy it also counts how the atoms share the space.", "Our own script averages the atoms' charges, and gives any maximum of the density on a bond between two like atoms of a non-metal or metalloid to those atoms.", "The remaining notes are on the crystal's structure and ground state.", "In a crystal of molecules, the gap in r²SCAN+rVV10 was typically 35 to 45% narrower than by G₀W₀ in our tests."], "values": {"mean_charges_e": {"C": 0.18, "H": 0.09, "O": -1.21, "S": 0.08}, "charges_of_unlike_sites_e": {"C1": 0.46, "C2": -0.11, "C3": 1.69, "C4": -0.14, "C5": 0.02, "C6": 0.04, "C7": -0.01, "C8": 0.4, "C9": -0.03, "C10": -0.03, "C11": -0.03, "C12": 0.0, "C13": 0.0, "H1": 0.01, "H2": 0.05, "H3": 0.66, "H4": 0.05, "H5": 0.02, "H6": 0.0, "H7": 0.04, "H8": 0.1, "H9": 0.07, "H10": 0.01, "H11": 0.1, "H12": 0.06, "H13": 0.01, "H14": 0.1, "O1": -1.15, "O2": -1.23, "O3": -1.25}, "mean_basin_volumes_Å3": {"C": 9.3, "H": 6.4, "O": 16.4, "S": 26.5}}, "structure": {"cell": {"a": 5.014, "b": 7.822, "c": 14.866, "alpha": 95.84, "beta": 92.88, "gamma": 89.74}, "sites": [["C", "2i", 0.0313, 0.0707, 0.1565], ["C", "2i", 0.0398, 0.8821, 0.7574], ["C", "2i", 0.1191, 0.3041, 0.0573], ["C", "2i", 0.1749, 0.5591, 0.6925], ["C", "2i", 0.2236, 0.1477, 0.1001], ["C", "2i", 0.2419, 0.8284, 0.4065], ["C", "2i", 0.2466, 0.9985, 0.7393], ["C", "2i", 0.2842, 0.1106, 0.8182], ["C", "2i", 0.3469, 0.6847, 0.4611], ["C", "2i", 0.3778, 0.7418, 0.2468], ["C", "2i", 0.4019, 0.0169, 0.6657], ["C", "2i", 0.4087, 0.8526, 0.3274], ["C", "2i", 0.4703, 0.242, 0.8277], ["H", "2i", 0.0357, 0.8009, 0.3821], ["H", "2i", 0.131, 0.4511, 0.6417], ["H", "2i", 0.1942, 0.5794, 0.9804], ["H", "2i", 0.1895, 0.5143, 0.7595], ["H", "2i", 0.2172, 0.6668, 0.5163], ["H", "2i", 0.2355, 0.9496, 0.4503], ["H", "2i", 0.2298, 0.6401, 0.2424], ["H", "2i", 0.2799, 0.0539, 0.0446], ["H", "2i", 0.3634, 0.6173, 0.6786], ["H", "2i", 0.3567, 0.563, 0.4182], ["H", "2i", 0.4062, 0.187, 0.1396], ["H", "2i", 0.3758, 0.9299, 0.6043], ["H", "2i", 0.4515, 0.2868, 0.5098], ["H", "2i", 0.496, 0.3278, 0.8895], ["O", "2i", 0.114, 0.0684, 0.8822], ["O", "2i", 0.142, 0.6845, 0.9499], ["O", "2i", 0.2719, 0.4088, 0.0315], ["S", "2i", 0.0952, 0.287, 0.316]], "relaxed_in": "r²SCAN+rVV10", "starting_structure": "a measured one from the Crystallography Open Database"}, "ground_state": {"method": "r²SCAN+rVV10", "program": "our DFT code", "energy_above_hull_meV_per_atom": 157, "magnetic_order": "none"}, "notes_on_the_results": {"notes": ["The remaining notes are on the crystal's structure and ground state.", "Its volume ends 6% smaller than in the measured structure from which it began. The calculation leaves out thermal and zero-point expansion."]}, "run_times": {"this_property": ["Our DFT code, r²SCAN+rVV10 single point with Bader charges (62 atoms, 72 k-points): 32 s on 16 vCPUs (AMD EPYC)."]}}